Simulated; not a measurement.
{"formula": "Ti9Ga2Al", "space_group": "P4/mmm", "property": "relaxed structure and formation energy", "method": {"name": "r²SCAN", "program": "dft", "known_error": "On alloys and other crystals with few anions or none in our tests, it missed measured formation enthalpies by 0.05 eV per atom and volumes by 1.5% on average. Its competing phases and elements may have used any of our builds. Put on one zero, their energies agreed within 0.13 meV per atom in nine of ten, but about one magnetic run in fifty ended in another state."}, "notes": ["A learned potential took the relaxation's first steps, and DFT finished it. No distortion of lower symmetry was looked for, except any that an order of spins or orbitals brings, so the crystal may be unstable against one.", "The hull is built from a list of measured and predicted phases of these elements, in the same method. Most of those were relaxed by a learned potential and then loosely by DFT, which in a few left the potential's cell as it was.", "In our tests the cohesive energies of 22 transition metals missed by 0.4 eV per atom on average, and a compound carries its elements' errors in proportion.", "The states at the Fermi level are averaged over about 0.1 eV.", "A label such as Ti1 counts that element's sites, in the structure's order.", "The formation energy is relative to ω-Ti (lower in r²SCAN than its usual form), α-Ga and fcc Al.", "Our list of phases has no other structure of this formula, so none was compared."], "caution": "Some of these results are doubtful; see the notes after them.", "structure": {"cell": {"a": 4.036, "c": 12.014}, "sites": [["Ti", "1a", 0, 0, 0], ["Ti", "2e", 0, 0.5, 0.5], ["Ti", "2g", 0, 0, 0.3352], ["Ti", "4i", 0, 0.5, 0.1681], ["Ga", "2h", 0.5, 0.5, 0.3341], ["Al", "1c", 0.5, 0.5, 0]], "relaxed_in": "r²SCAN", "before_relaxation": {"source": "a calculated one from the Alexandria database", "space_group": "P4/mmm", "cell": {"a": 4.028, "c": 12.091}, "sites": [["Ti", "1a", 0, 0, 0], ["Ti", "2e", 0, 0.5, 0.5], ["Ti", "2g", 0, 0, 0.3345], ["Ti", "4i", 0, 0.5, 0.1677], ["Ga", "2h", 0.5, 0.5, 0.3339], ["Al", "1c", 0.5, 0.5, 0]]}}, "values": {"formation_energy_eV_per_atom": -0.313, "energy_above_hull_meV_per_atom": 17, "cohesive_energy_eV_per_atom": 4.6, "band_gap_eV": 0.0, "states_at_fermi_level_per_eV_per_atom": 0.87, "unenhanced_sommerfeld_coefficient_mJ_per_K2_per_mol_of_atoms": 2.05, "density_g_per_cm3": 5.07, "volume_Å3_per_atom": 16.31, "magnetic_order": "antiferromagnetic", "kind_of_order_is_decided_in_this_method": true, "net_moment_μB_per_formula_unit": 0.0, "dimensions_of_bonding": 3, "is_polar": false, "nearest_neighbours_Å": {"Ti–Ti": 2.83, "Ti–Ga": 2.84, "Ti–Al": 2.85}, "neighbours": {"Ti1": "4 Al at 2.85 Å and 8 Ti at 2.86 Å [cuboctahedron]", "Ti2": "8 Ti (4 at 2.83 and 4 at 2.85 Å) and 4 Ga at 2.84 Å [cuboctahedron]", "Ti3": "8 Ti (4 at 2.83 and 4 at 2.85 Å) and 4 Ga at 2.85 Å [cuboctahedron]", "Ti4": "2 Ga at 2.84 Å, 8 Ti (6 at 2.85 and 2 at 2.86 Å) and 2 Al at 2.86 Å [cuboctahedron]", "Ga": "12 Ti (8 at 2.84 and 4 at 2.85 Å) [cuboctahedron]", "Al": "12 Ti (4 at 2.85 and 8 at 2.86 Å) [cuboctahedron]"}, "shortest_distances_of_other_pairs_Å": {"Ga–Ga": 3.99}, "lowest_mixture_of_other_formulas": [{"formula": "Ti3Ga", "space_group": "P6_3/mmc", "share_of_atoms": 0.667, "formation_energy_eV_per_atom": -0.346, "structure_is_from": "the Materials Project"}, {"formula": "Ti3Al", "space_group": "P6_3/mmc", "share_of_atoms": 0.333, "formation_energy_eV_per_atom": -0.296, "structure_is_from": "the Materials Project"}], "energy_above_that_mixture_meV_per_atom": 17}, "notes_on_the_results": {"notes": ["The relaxed crystal is itself among the listed phases, one from Alexandria.", "DFT often gives a metal weak moments that the real one lacks, so this one's may not be real."]}, "run_times": {"relaxation_and_ground_state": ["The learned potential PET-MAD, first guess at the structure, which DFT may not use (12 atoms): 14 s on 4 vCPUs (AMD EPYC).", "r²SCAN single point, 17 runs (12 atoms): from 11 s (144 k-points, light settings) to 67 s (144 k-points, spin-polarised, light settings) on 4 vCPUs, summing to 7.8 min.", "r²SCAN single point, 2 runs (24 atoms, spin-polarised): 13 s (72 k-points, light settings) and 30 s (242 k-points) on 16 vCPUs (AMD EPYC).", "r²SCAN relaxation, 5 runs (spin-polarised): from 11 s (12 atoms, 243 k-points, 4 steps) to 32 s (24 atoms, 98 k-points, 5 steps) on 16 vCPUs (AMD EPYC), summing to 1.7 min.", "r²SCAN single point with band energies (24 atoms, 242 k-points, bands at 70 k-points, spin-polarised): 63 s on 16 vCPUs (AMD EPYC).", "Together these used 88 vCPU-minutes."]}}